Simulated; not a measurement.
{"material": "Fe(110) on LaAlO₃(10−10) (rhombohedral perovskite structure)", "family": "metal films on oxides and halides", "design": {"metal": "Fe(110)", "substrate": "LaAlO3(10-10)"}, "interface": "Fe(110) on LaAlO₃(10−10) (rhombohedral perovskite structure)", "metal_structure": "bcc", "model": "A clean film on a clean face, at 0 K. It is strained to a common cell with at least six of its atoms to a layer, and never to a smaller one or a multiple of that, even where the two lattices match, so it usually meets the face at many different sites. The work of adhesion is the work to part them, or twice the metal's surface energy if that is less. The contact angle follows from it by the Young–Dupré equation.", "method": "r²SCAN+rVV10 with PAW at 450 eV, in the DFT code. The learned potential PET-MAD searched for the face's reconstruction and the film's placing, and DFT relaxed the lowest that it found, with the ceramic's lower half held and the film's outer layers rigid. There is no dipole correction. Each material's crystal and surface energy, and an insulator's band edges, were calculated once beforehand, and aren't among this design's timed runs.", "check_against_measurements": {"summary": "The work of adhesion was compared with published wetting, mostly read at second hand (Harding 1970, Ogino 1973, Li 1992, Gladkikh 2015, and others). Nearly all is of liquid drops, whose works were divided by 0.78, the median ratio of the liquids' measured tensions to the calculated surface energies. On 46 pairs, changes were 0.73 J/m² off, against 0.84 for predicting none, but changes of substrate alone were no better than predicting none, and Fe, Co and Ni on silica came out about 1 J/m² too low. So the least change is supported only for a change of metal. A single contact angle, fitted to all pairs, does better, at 0.60. Pairs that reacted in the laboratory were left out, though some are allowed here, such as Ti on MgO. The angle was not scored, and the height and the barrier are unchecked. Three pairs that were found later, on Y₂O₃ and BaTiO₃, were missed by 0.4 to 0.6 J/m², and leave those figures nearly as they are. Only 16 of the listed crystals were compared, so the rest are unchecked, as are films of Sb, Bi and compounds.", "properties": {"work of adhesion": {"bar": "missed, with an error in a change of 0.73 J/m² where at most 0.45 was allowed, and 73% of signs right where 80% were needed", "least_change_taken_as_resolved": "0.8 J/m²"}}, "failed": {"a work of adhesion's change between two substrates": "an error in a change of 0.68 J/m², against a bar of 0.45 and 0.60 for predicting no change"}}, "known_limit": "The work to part is the strained film's, while the metal's surface energy is the unstrained one. The contact angle, the cap on the work of adhesion and any interface energy therefore mix the two, and may be biased where the strain changes the film's area by over 5%, as it does in this cell. The size of that bias wasn't calculated.", "warnings": ["PET-MAD has no spin and distorts iron films, so this placing is little better than random. A defect left in the film can lower the work by about 0.25 J/m².", "The pair was screened for reactions by a potential with no spin, which can miss this metal's."], "caution": "Some of these results are doubtful; see the notes after them.", "work_of_adhesion_J_per_m2": 1.16, "work_to_part_J_per_m2": 1.16, "work_to_part_before_sides_relax_J_per_m2": 2.48, "work_to_part_by_PET_MAD_J_per_m2": 1.81, "given_back_as_sides_relax_J_per_m2": {"film": 0.59, "ceramic": 0.73}, "contact_angle_degrees": 126, "metal_surface_energy_J_per_m2": 2.84, "ceramic_surface_energy_mean_of_both_faces_J_per_m2": 1.86, "first_layer_above_highest_ceramic_atom_angstrom": 1.32, "first_layer_to_nearest_ceramic_atom": {"Fe–O": {"least_angstrom": 1.93, "mean_angstrom": 2.49, "film_atoms": 22, "film_atoms_near_the_least": 12, "near_means_within_angstrom": 0.35}, "Fe–La": {"least_angstrom": 2.72, "mean_angstrom": 3.36, "film_atoms": 22, "film_atoms_near_the_least": 5, "near_means_within_angstrom": 0.35}, "Fe–Al": {"least_angstrom": 2.64, "mean_angstrom": 3.2, "film_atoms": 22, "film_atoms_near_the_least": 11, "near_means_within_angstrom": 0.35}}, "in_the_top_angstrom_of_a_cell_of_the_bare_face": "2 O and 2 La", "area_angstrom2": 140.0, "film_principal_strains": [0.0679, 0.0342], "angle_as_laid_between_film_shortest_in_plane_bond_and_face_shortest_repeat_degrees": 42.5, "k_mesh": [3, 2, 1], "electron_barrier_with_HSE06_edges_eV": 1.73, "ceramic_HSE06_gap_on_its_mesh_eV": 5.29, "barrier_range_over_the_middle_atoms_eV": 0.45, "barrier_definition": "The bulk's HSE06 conduction edge, lined up on the electrostatic potential at the slab's middle atoms, less the slab's r²SCAN+rVV10 Fermi level. The range is the span of those atoms' line-ups. That span is between single sites of a thin, relaxed slab, and isn't the mean's error. In 173 test designs the innermost atoms alone moved the mean by at most about 0.25 eV.", "bulk_HSE06_and_r2SCAN_edges_seconds_on_16_CPUs": 36, "crystals": ["LaAlO₃ is indexed in R-3c, with a = 5.353 Å, c = 13.077 Å, as DFT relaxed it. It started from the Crystallography Open Database's entry 1521190, which PET-MAD relaxed first."], "structure_relaxed_by_PET_MAD": {"cell_angstrom": [[-4.056, 9.908, 0.0], [-12.102, -4.954, 0.0], [0.0, 0.0, 27.225]], "elements": ["O", "O", "O", "O", "O", "O", "La", "La", "La", "La", "Al", "Al", "Al", "Al", "O", "O", "O", "O", "O", "O", "O", "O", "O", "O", "O", "O", "La", "La", "La", "La", "Al", "Al", "Al", "Al", "O", "O", "O", "O", "O", "O", "O", "O", "O", "O", "O", "O", "La", "La", "La", "La", "Al", "Al", "Al", "Al", "O", "O", "O", "O", "O", "O", "O", "O", "O", "O", "O", "O", "La", "La", "La", "La", "Al", "Al", "Al", "Al", "O", "O", "O", "O", "O", "O", "O", "O", "O", "O", "O", "O", "La", "La", "La", "La", "Al", "Al", "Al", "Al", "O", "O", "O", "O", "O", "O", "O", "O", "O", "O", "O", "O", "La", "La", "La", "La", "Al", "Al", "Al", "Al", "O", "O", "O", "O", "O", "O", "Fe", "Fe", "Fe", "Fe", "Fe", "Fe", "Fe", "Fe", "Fe", "Fe", "Fe", "Fe", "Fe", "Fe", "Fe", "Fe", "Fe", "Fe", "Fe", "Fe", "Fe", "Fe", "Fe", "Fe", "Fe", "Fe", "Fe", "Fe", "Fe", "Fe", "Fe", "Fe", "Fe", "Fe", "Fe", "Fe", "Fe", "Fe", "Fe", "Fe", "Fe", "Fe", "Fe", "Fe", "Fe", "Fe", "Fe", "Fe", "Fe", "Fe", "Fe", "Fe", "Fe", "Fe", "Fe", "Fe", "Fe", "Fe", "Fe", "Fe", "Fe", "Fe", "Fe", "Fe", "Fe", "Fe", "Fe", "Fe", "Fe", "Fe", "Fe", "Fe", "Fe", "Fe", "Fe", "Fe", "Fe", "Fe", "Fe", "Fe", "Fe", "Fe", "Fe", "Fe", "Fe", "Fe", "Fe", "Fe"], "positions_angstrom": [[-9.143, -3.412, 5.501], [-11.171, 1.542, 5.501], [-4.887, 3.45, 5.5], [-6.915, 8.405, 5.5], [-2.165, 1.704, 6.619], [-4.193, 6.659, 6.619], [-11.232, 6.929, 6.414], [-9.204, 1.975, 6.414], [-1.154, -0.43, 6.414], [-3.182, 4.524, 6.414], [-4.099, -1.662, 6.667], [-6.127, 3.293, 6.667], [-14.195, 5.744, 6.666], [-12.167, 0.79, 6.666], [-8.427, -0.256, 6.62], [-10.455, 4.698, 6.62], [-12.676, -0.862, 6.94], [-14.704, 4.093, 6.94], [-5.618, -0.837, 6.94], [-7.646, 4.117, 6.94], [-6.52, 1.701, 7.312], [-8.548, 6.655, 7.312], [-11.534, -3.302, 7.31], [-13.562, 1.652, 7.31], [-11.018, 1.032, 8.05], [-13.046, 5.987, 8.05], [-4.028, 1.285, 8.011], [-6.056, 6.24, 8.011], [-10.05, -1.262, 8.011], [-12.078, 3.692, 8.011], [-1.026, 2.49, 7.869], [-3.054, 7.444, 7.869], [-7.066, -0.016, 7.87], [-9.094, 4.938, 7.87], [-3.108, -1.03, 8.05], [-5.136, 3.924, 8.05], [-7.554, -1.738, 8.636], [-9.582, 3.216, 8.636], [-2.582, 3.373, 8.636], [-4.61, 8.328, 8.636], [-1.46, 0.888, 8.992], [-3.488, 5.842, 8.992], [-8.498, 0.82, 8.993], [-10.526, 5.774, 8.993], [-5.961, 0.223, 9.473], [-7.989, 5.178, 9.473], [-11.146, -4.558, 9.594], [-13.174, 0.396, 9.594], [-9.148, 7.82, 9.595], [-7.12, 2.866, 9.595], [-12.11, 6.608, 9.596], [-10.082, 1.654, 9.596], [-2.006, -0.817, 9.596], [-4.034, 4.137, 9.596], [-12.173, -1.861, 9.473], [-14.201, 3.093, 9.473], [-4.518, 2.408, 10.194], [-6.546, 7.362, 10.194], [-9.612, -2.408, 10.194], [-11.64, 2.546, 10.194], [-10.584, 0.071, 10.529], [-12.619, 5.014, 10.502], [-3.496, -0.027, 10.489], [-5.502, 4.925, 10.493], [-3.023, 4.356, 11.214], [-5.025, 9.311, 11.191], [-8.024, -0.385, 10.972], [-10.055, 4.529, 11.01], [-1.974, 2.077, 11.011], [-3.997, 7.064, 10.996], [-5.044, 0.852, 11.111], [-7.056, 5.779, 11.08], [-11.094, -1.666, 11.071], [-13.157, 3.295, 11.103], [-7.15, -2.687, 11.179], [-9.119, 2.237, 11.119], [-11.554, -3.395, 11.663], [-13.622, 1.566, 11.651], [-6.594, 1.698, 11.748], [-8.639, 6.598, 11.698], [-5.541, -0.775, 12.052], [-7.491, 4.168, 12.057], [-12.611, -0.944, 11.968], [-14.652, 4.033, 12.026], [-9.977, -1.498, 12.637], [-12.171, 3.558, 12.719], [-3.055, -1.235, 12.613], [-5.039, 3.773, 12.708], [-13.158, 6.104, 12.662], [-11.127, 1.232, 12.747], [-16.145, 5.006, 12.746], [-14.145, 0.044, 12.683], [-6.022, -2.564, 12.723], [-8.062, 2.412, 12.693], [-4.134, 1.551, 12.658], [-6.117, 6.477, 12.627], [-8.516, 0.68, 13.231], [-10.629, 5.627, 13.191], [-1.492, 1.08, 13.217], [-3.542, 6.005, 13.3], [-2.628, 3.456, 13.802], [-4.587, 8.481, 13.847], [-7.421, -1.768, 13.823], [-9.526, 3.242, 13.512], [-6.897, 2.671, 14.38], [-8.881, 7.53, 14.147], [-12.233, -1.914, 14.253], [-14.055, 2.639, 14.467], [-5.94, 0.26, 14.344], [-8.119, 5.221, 14.238], [-8.95, -0.873, 13.95], [-11.038, 4.088, 14.043], [-2.971, 1.621, 14.086], [-5.001, 6.744, 14.023], [-10.972, -4.222, 14.112], [-13.02, 0.567, 14.011], [-3.616, -0.006, 14.505], [-5.755, 5.328, 14.843], [-10.347, -0.545, 15.0], [-11.653, 2.69, 15.036], [-20.672, 10.047, 16.212], [-19.206, 8.399, 15.774], [-21.748, 7.952, 15.965], [-20.114, 6.538, 16.753], [-17.564, 6.189, 16.232], [-26.195, 7.791, 16.134], [-23.878, 7.106, 16.097], [-22.455, 4.387, 17.44], [-19.166, 4.263, 16.11], [-16.946, 3.856, 15.836], [-19.7, 12.596, 17.313], [-28.703, 4.642, 17.91], [-25.669, 5.577, 16.146], [-23.569, 2.71, 15.836], [-20.971, 2.61, 16.079], [-22.451, 11.676, 16.264], [-28.212, 2.451, 17.425], [-25.918, 2.827, 16.088], [-22.934, 0.696, 16.104], [-25.124, 10.003, 17.17], [-27.239, 0.725, 16.001], [-28.433, 8.871, 16.409], [-21.031, 11.047, 18.111], [-18.767, 10.358, 17.818], [-22.819, 9.445, 17.771], [-20.59, 8.517, 17.936], [-18.317, 7.884, 17.807], [-26.882, 8.809, 18.051], [-24.686, 7.9, 18.004], [-22.359, 6.871, 17.89], [-18.621, 5.568, 18.052], [-16.245, 4.961, 17.903], [-14.0, 4.083, 17.777], [-29.029, 7.001, 17.889], [-26.746, 6.373, 17.924], [-24.294, 5.467, 17.883], [-20.361, 4.039, 17.946], [-17.942, 3.253, 17.903], [-26.532, 4.038, 17.832], [-24.424, 3.079, 17.892], [-22.226, 2.117, 17.948], [-19.874, 1.681, 17.994], [-26.35, 1.532, 18.049], [-24.151, 0.716, 17.96], [-20.095, 10.167, 19.706], [-17.707, 9.041, 19.706], [-21.926, 8.366, 19.706], [-19.539, 7.24, 19.706], [-17.151, 6.114, 19.706], [-26.146, 7.69, 19.706], [-23.758, 6.564, 19.706], [-21.37, 5.438, 19.706], [-18.982, 4.312, 19.706], [-16.595, 3.186, 19.706], [-18.263, 11.969, 19.706], [-27.978, 5.889, 19.706], [-25.59, 4.763, 19.706], [-23.202, 3.637, 19.706], [-20.814, 2.511, 19.706], [-22.482, 11.293, 19.706], [-27.422, 2.961, 19.706], [-25.034, 1.835, 19.706], [-22.646, 0.709, 19.706], [-24.314, 9.492, 19.706], [-26.865, 0.034, 19.706], [-28.534, 8.816, 19.706], [-20.373, 11.631, 21.725], [-17.985, 10.505, 21.725], [-22.204, 9.829, 21.725], [-19.817, 8.704, 21.725], [-17.429, 7.578, 21.725], [-26.424, 9.154, 21.725], [-24.036, 8.028, 21.725], [-21.648, 6.902, 21.725], [-19.26, 5.776, 21.725], [-16.873, 4.65, 21.725], [-14.485, 3.524, 21.725], [-28.256, 7.352, 21.725], [-25.868, 6.226, 21.725], [-23.48, 5.1, 21.725], [-21.092, 3.974, 21.725], [-18.704, 2.849, 21.725], [-27.7, 4.425, 21.725], [-25.312, 3.299, 21.725], [-22.924, 2.173, 21.725], [-20.536, 1.047, 21.725], [-27.143, 1.497, 21.725], [-24.756, 0.372, 21.725]]}, "structure_relaxed_by_DFT": {"cell_angstrom": [[-4.056, 9.908, 0.0], [-12.102, -4.954, 0.0], [0.0, 0.0, 27.225]], "elements": ["O", "O", "O", "O", "O", "O", "La", "La", "La", "La", "Al", "Al", "Al", "Al", "O", "O", "O", "O", "O", "O", "O", "O", "O", "O", "O", "O", "La", "La", "La", "La", "Al", "Al", "Al", "Al", "O", "O", "O", "O", "O", "O", "O", "O", "O", "O", "O", "O", "La", "La", "La", "La", "Al", "Al", "Al", "Al", "O", "O", "O", "O", "O", "O", "O", "O", "O", "O", "O", "O", "La", "La", "La", "La", "Al", "Al", "Al", "Al", "O", "O", "O", "O", "O", "O", "O", "O", "O", "O", "O", "O", "La", "La", "La", "La", "Al", "Al", "Al", "Al", "O", "O", "O", "O", "O", "O", "O", "O", "O", "O", "O", "O", "La", "La", "La", "La", "Al", "Al", "Al", "Al", "O", "O", "O", "O", "O", "O", "Fe", "Fe", "Fe", "Fe", "Fe", "Fe", "Fe", "Fe", "Fe", "Fe", "Fe", "Fe", "Fe", "Fe", "Fe", "Fe", "Fe", "Fe", "Fe", "Fe", "Fe", "Fe", "Fe", "Fe", "Fe", "Fe", "Fe", "Fe", "Fe", "Fe", "Fe", "Fe", "Fe", "Fe", "Fe", "Fe", "Fe", "Fe", "Fe", "Fe", "Fe", "Fe", "Fe", "Fe", "Fe", "Fe", "Fe", "Fe", "Fe", "Fe", "Fe", "Fe", "Fe", "Fe", "Fe", "Fe", "Fe", "Fe", "Fe", "Fe", "Fe", "Fe", "Fe", "Fe", "Fe", "Fe", "Fe", "Fe", "Fe", "Fe", "Fe", "Fe", "Fe", "Fe", "Fe", "Fe", "Fe", "Fe", "Fe", "Fe", "Fe", "Fe", "Fe", "Fe", "Fe", "Fe", "Fe", "Fe"], "positions_angstrom": [[-9.143, -3.412, 5.501], [-11.171, 1.542, 5.501], [-4.887, 3.45, 5.5], [-6.915, 8.405, 5.5], [-2.165, 1.704, 6.619], [-4.193, 6.659, 6.619], [-11.232, 6.929, 6.414], [-9.204, 1.975, 6.414], [-1.154, -0.43, 6.414], [-3.182, 4.524, 6.414], [-4.099, -1.662, 6.667], [-6.127, 3.293, 6.667], [-14.195, 5.744, 6.666], [-12.167, 0.79, 6.666], [-8.427, -0.256, 6.62], [-10.455, 4.698, 6.62], [-12.676, -0.862, 6.94], [-14.704, 4.093, 6.94], [-5.618, -0.837, 6.94], [-7.646, 4.117, 6.94], [-6.52, 1.701, 7.312], [-8.548, 6.655, 7.312], [-11.534, -3.302, 7.31], [-13.562, 1.652, 7.31], [-11.018, 1.032, 8.05], [-13.046, 5.987, 8.05], [-4.028, 1.285, 8.011], [-6.056, 6.24, 8.011], [-10.05, -1.262, 8.011], [-12.078, 3.692, 8.011], [-1.026, 2.49, 7.869], [-3.054, 7.444, 7.869], [-7.066, -0.016, 7.87], [-9.094, 4.938, 7.87], [-3.108, -1.03, 8.05], [-5.136, 3.924, 8.05], [-7.554, -1.738, 8.636], [-9.582, 3.216, 8.636], [-2.582, 3.373, 8.636], [-4.61, 8.328, 8.636], [-1.46, 0.888, 8.992], [-3.488, 5.842, 8.992], [-8.498, 0.82, 8.993], [-10.526, 5.774, 8.993], [-5.961, 0.223, 9.473], [-7.989, 5.178, 9.473], [-11.146, -4.558, 9.594], [-13.174, 0.396, 9.594], [-9.148, 7.82, 9.595], [-7.12, 2.866, 9.595], [-12.11, 6.608, 9.596], [-10.082, 1.654, 9.596], [-2.006, -0.817, 9.596], [-4.034, 4.137, 9.596], [-12.173, -1.861, 9.473], [-14.201, 3.093, 9.473], [-4.518, 2.408, 10.194], [-6.546, 7.362, 10.194], [-9.612, -2.408, 10.194], [-11.64, 2.546, 10.194], [-10.561, 0.064, 10.524], [-12.62, 5.026, 10.484], [-3.467, -0.022, 10.511], [-5.489, 4.94, 10.511], [-2.989, 4.363, 11.139], [-5.021, 9.32, 11.161], [-8.058, -0.419, 11.045], [-10.082, 4.538, 11.039], [-1.999, 2.075, 11.039], [-4.031, 7.05, 11.032], [-5.044, 0.82, 11.061], [-7.07, 5.778, 11.062], [-11.113, -1.646, 11.061], [-13.143, 3.317, 11.053], [-7.124, -2.723, 11.12], [-9.134, 2.255, 11.103], [-11.622, -3.357, 11.71], [-13.66, 1.613, 11.665], [-6.61, 1.629, 11.72], [-8.649, 6.572, 11.716], [-5.498, -0.804, 11.96], [-7.496, 4.146, 11.955], [-12.61, -0.883, 11.888], [-14.635, 4.075, 11.936], [-10.096, -1.462, 12.754], [-12.143, 3.614, 12.702], [-3.032, -1.198, 12.738], [-5.045, 3.767, 12.722], [-13.136, 6.172, 12.671], [-11.093, 1.224, 12.764], [-16.15, 4.938, 12.731], [-14.142, -0.008, 12.667], [-6.079, -2.518, 12.702], [-8.09, 2.435, 12.682], [-4.172, 1.457, 12.704], [-6.186, 6.418, 12.714], [-8.611, 0.729, 13.209], [-10.656, 5.691, 13.256], [-1.551, 0.901, 13.294], [-3.583, 5.868, 13.241], [-2.55, 3.356, 13.546], [-4.536, 8.319, 13.613], [-7.556, -1.645, 13.475], [-9.545, 3.31, 13.454], [-6.955, 2.679, 14.182], [-8.962, 7.661, 14.133], [-12.181, -2.001, 14.063], [-14.094, 2.752, 14.056], [-6.092, 0.366, 14.046], [-8.043, 5.254, 14.065], [-9.019, -0.793, 14.114], [-11.004, 4.133, 14.074], [-2.976, 1.7, 14.083], [-4.969, 6.656, 14.096], [-10.95, -4.361, 14.11], [-13.034, 0.584, 14.004], [-3.682, 0.211, 14.895], [-5.598, 5.164, 14.913], [-10.505, -0.049, 14.973], [-11.649, 2.792, 15.108], [-19.996, 10.632, 16.509], [-18.97, 8.044, 16.475], [-21.671, 8.841, 16.42], [-20.708, 6.208, 16.513], [-17.93, 5.652, 16.204], [-26.123, 8.084, 16.438], [-23.552, 7.335, 16.187], [-23.401, 3.902, 16.531], [-19.422, 3.912, 16.385], [-16.714, 3.42, 16.335], [-18.415, 12.489, 16.772], [-27.921, 6.16, 16.357], [-25.235, 5.58, 16.412], [-24.917, 1.954, 16.395], [-21.23, 2.525, 16.042], [-22.498, 11.535, 16.501], [-28.514, 2.277, 16.74], [-26.624, 3.608, 16.495], [-22.757, 0.835, 16.482], [-24.434, 9.891, 16.755], [-26.928, 0.416, 16.08], [-28.59, 9.099, 16.48], [-20.272, 12.042, 18.41], [-17.858, 10.737, 18.286], [-22.138, 10.232, 18.436], [-19.771, 9.147, 18.431], [-17.404, 8.103, 18.534], [-26.353, 9.524, 18.452], [-23.918, 8.383, 18.424], [-21.528, 7.368, 18.401], [-19.112, 6.182, 18.35], [-16.689, 5.141, 18.297], [-14.405, 4.08, 18.443], [-28.209, 7.684, 18.398], [-25.784, 6.682, 18.417], [-23.341, 5.618, 18.271], [-21.056, 4.356, 18.269], [-18.501, 3.306, 18.427], [-27.54, 4.813, 18.401], [-25.095, 3.766, 18.4], [-22.826, 2.532, 18.374], [-20.433, 1.656, 18.358], [-26.879, 1.962, 18.416], [-24.628, 0.749, 18.421], [-19.969, 10.602, 20.349], [-17.582, 9.477, 20.349], [-21.801, 8.801, 20.349], [-19.413, 7.675, 20.349], [-17.026, 6.549, 20.349], [-26.021, 8.125, 20.349], [-23.633, 7.0, 20.349], [-21.245, 5.874, 20.349], [-18.857, 4.748, 20.349], [-16.47, 3.622, 20.349], [-18.138, 12.404, 20.349], [-27.852, 6.324, 20.349], [-25.465, 5.198, 20.349], [-23.077, 4.072, 20.349], [-20.689, 2.946, 20.349], [-22.357, 11.728, 20.349], [-27.296, 3.396, 20.349], [-24.908, 2.27, 20.349], [-22.521, 1.145, 20.349], [-24.189, 9.927, 20.349], [-26.74, 0.469, 20.349], [-28.408, 9.251, 20.349], [-20.247, 12.066, 22.367], [-17.86, 10.94, 22.367], [-22.079, 10.265, 22.367], [-19.691, 9.139, 22.367], [-17.304, 8.013, 22.367], [-26.299, 9.589, 22.367], [-23.911, 8.463, 22.367], [-21.523, 7.337, 22.367], [-19.135, 6.211, 22.367], [-16.748, 5.085, 22.367], [-14.36, 3.959, 22.367], [-28.13, 7.788, 22.367], [-25.743, 6.662, 22.367], [-23.355, 5.536, 22.367], [-20.967, 4.41, 22.367], [-18.579, 3.284, 22.367], [-27.574, 4.86, 22.367], [-25.186, 3.734, 22.367], [-22.799, 2.608, 22.367], [-20.411, 1.482, 22.367], [-27.018, 1.933, 22.367], [-24.63, 0.807, 22.367]]}, "notes_on_the_results": {"warnings": ["The first layer's atoms have moved sideways against one another by 1.1 Å in rms, so that layer has turned or rearranged under the rest of the film, and the results are for that structure. In PET-MAD this placing takes 1.81 J/m² to part, against a median of 1.59 for all 16.", "Relaxed from where they part, the two sides would give 1.40 J/m². The work to part is less, since a side lies lower when it's relaxed as it was first made.", "In every placing that PET-MAD tried, some atom left its layer, so this interface is not abrupt."]}, "run_times": ["search of a film's placings with PET-MAD (208 atoms): 836 s on 16 vCPUs (AMD EPYC).", "r²SCAN+rVV10 relaxation of a slab, 3 runs (208 atoms): 2,780 to 4,933 s each on 60 vCPUs (Intel Xeon).", "r²SCAN+rVV10 relaxation of a slab, 5 runs (88 to 120 atoms): 142 to 4,826 s each on 16 vCPUs (AMD EPYC).", "r²SCAN+rVV10 levels of a slab (208 atoms): 348 s on 60 vCPUs (AMD EPYC)."]}